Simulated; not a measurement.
{"formula": "RbKZnH4", "space_group": "Cmcm", "property": "orbital make-up of the electronic states", "method": {"name": "r²SCAN, with Löwdin's projections of the states", "program": "our DFT code", "known_error": "In our tests on 61 crystals, our DFT code and VASP agreed within 0.05 eV on a centre and 1 point on a share nine times in ten, but another choice of orbitals often changes a share by 10 to 60% of itself, and typically moves a centre by 0.1 eV, or by 0.3 for an early metal's d and 0.7 for a metal's p."}, "notes": ["Our DFT code projects the states on free atoms' orbitals, made orthogonal by Löwdin's method, and our own script averages over energy, so counts and shares are approximate.", "A shell's centre is the mean energy of the middle 80% of its filled states, over all its element's atoms, and its marks are the means around their 10% and 90% points. Its count includes its share of the bonds, so a formally empty shell has one too.", "In our tests against measurement (in arXiv:1505.05245 and arXiv:2007.11150), r²SCAN put the d states of Zn and Cd 1.6 to 3.2 eV too high.", "The shares of the highest filled and the lowest empty state are means over any states that are degenerate with them. Those within 0.3 eV can differ, since a flatter band nearby can outweigh that state.", "These states are calculated without spin–orbit coupling, which would split Rb 4p.", "The remaining notes are on the crystal's structure and ground state.", "The gap in r²SCAN is typically 20 to 30% too narrow, by our tests."], "caution": "Some of these results are doubtful; see the notes after them.", "values": {"filled_shells": {"Rb 4p": {"electrons_per_atom": 6.0, "centre_eV": -10.24, "lower_mark_eV": -10.3, "upper_mark_eV": -10.2}, "K 3p": {"electrons_per_atom": 6.0, "centre_eV": -13.15, "lower_mark_eV": -13.2, "upper_mark_eV": -13.1}, "Zn 3d": {"electrons_per_atom": 10.0, "centre_eV": -5.12, "lower_mark_eV": -5.3, "upper_mark_eV": -4.3}, "H 1s": {"electrons_per_atom": 1.6, "centre_eV": -1.54, "lower_mark_eV": -4.9, "upper_mark_eV": -0.5}}, "shares_within_0.3_eV_of_the_valence_band_top_percent": {"H 1s": 86, "Zn 3d": 7, "the rest": 8}, "shares_within_0.3_eV_of_the_conduction_band_bottom_percent": {"H 1s": 5, "Zn 3d": 1, "the rest": 94}, "shares_of_the_highest_filled_state_percent": {"H 1s": 87, "Zn 3d": 7, "the rest": 6}, "shares_of_the_lowest_empty_state_percent": {"H 1s": 4, "Zn 3d": 1, "the rest": 95}}, "structure": {"cell": {"a": 5.899, "b": 10.38, "c": 8.348}, "sites": [["Rb", "4c", 0, 0.3104, 0.25], ["K", "4a", 0, 0, 0], ["Zn", "4c", 0, 0.6524, 0.25], ["H", "8f", 0, 0.2542, 0.5918], ["H", "8g", 0.2279, 0.5601, 0.25]], "relaxed_in": "r²SCAN", "starting_structure": "a calculated one from the Alexandria database"}, "ground_state": {"method": "r²SCAN", "program": "our DFT code", "energy_above_hull_meV_per_atom": 28, "magnetic_order": "none"}, "notes_on_the_results": {"notes": ["Energies are from the valence-band top, and states are counted down to −12 eV, or −17 for Rb 4p, K 3p and Zn 3d. A shell may have gaps between its marks, so its centre is a mean and needn't be a level. Weight in a distant band can pull a mark far out, and the centre too.", "The highest energy at which Rb 4p holds most of the states is −10.17 eV, and the next band begins 4.80 eV above that. The highest energy at which K 3p holds most of the states is −13.02 eV, and the next band begins 2.70 eV above that.", "The rest of the states lies in shells that aren't named, such as most elements' outer s, or in no orbital, as between the atoms. At the conduction-band bottom it is so large that the named shells are a poor description. Most metals' empty p shells aren't projected on, so their neighbours' counts and shares take in part of that weight."]}, "run_times": {"this_property": ["Our DFT code, r²SCAN single point with density of states (14 atoms, 75 k-points, 847-point k-mesh for the density of states): 19 s on 16 vCPUs (Intel Xeon)."]}}